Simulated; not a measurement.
{"formula": "Mg2UTeO8", "space_group": "Cmmm", "property": "band gap", "method": {"name": "HSE06, without phonons or spin–orbit coupling, but for the values that name the coupling", "program": "dft", "known_error": "In our three tests on gaps that end in an empty f level, HSE06 without spin–orbit coupling lay 0 to 1.1 eV above the measured optical gap."}, "notes": ["The change that spin–orbit coupling makes to the gap is from HSE06 made self-consistent with it.", "Coordinates of k are in the reciprocal axes of the conventional cell."], "structure": {"cell": {"a": 6.44, "b": 6.71, "c": 6.559}, "sites": [["Mg", "4k", 0, 0, 0.2688], ["U", "2b", 0.5, 0, 0], ["Te", "2c", 0.5, 0, 0.5], ["O", "4g", 0.2012, 0, 0], ["O", "4h", 0.2107, 0, 0.5], ["O", "8n", 0, 0.3089, 0.2719]], "relaxed_in": "r²SCAN", "starting_structure": "a calculated one from the Alexandria database"}, "values": {"band_gap_eV": 3.27, "gap_type": "indirect", "valence_top_at": "Γ", "conduction_bottom_at": "zone-boundary point k = (0, 1, 0.5)", "least_direct_gap_eV": 3.42, "least_direct_gap_at": "Γ", "band_gap_with_spin_orbit_eV": 3.11, "least_direct_gap_with_spin_orbit_eV": 3.23}, "ground_state": {"method": "r²SCAN", "program": "dft", "energy_above_hull_meV_per_atom": 40, "band_gap_eV": 1.71, "band_gap_with_spin_orbit_eV": 1.6, "magnetic_order": "none"}, "run_times": {"this_property": ["HSE06 single point, 2 runs (12 atoms): 11 s (32 k-points) and 16 s (64 k-points) on 16 vCPUs.", "HSE06+SOC single point (12 atoms, 32 k-points): 86 s on 16 vCPUs (Intel Xeon).", "Together these used 30 vCPU-minutes."]}}